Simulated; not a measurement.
{"formula": "C24H34CoN2O10", "space_group": "P-1", "property": "effective masses", "method": {"name": "r²SCAN+rVV10 without spin–orbit coupling or phonons, as the bare bands' conductivity masses, averaged over each edge's carriers at 300 K", "program": "The DFT code and BoltzTraP2 26.3.1", "known_error": "We have no test on magnets or on bands as narrow as its electrons' and holes', whose masses depend strongly on the functional, and whose real carriers often hop as small polarons."}, "notes": ["A carrier's mass is the harmonic mean over directions.", "The distance to the next band is the least at one k-point, among the states within 0.1 eV of the edge.", "A density-of-states mass is that of one band with both spins which would hold as many carriers.", "The moments are held in their order, which a real crystal may have lost at 300 K. Another order, even of nearly the same energy, can halve or double a heavy mass.", "Values are capped at 50 mₑ. A heavier mass is only rough, and the interpolation's noise can make it far too light.", "Coordinates of k are in the reciprocal axes of the conventional cell.", "The remaining notes are on the crystal's structure and ground state.", "Without a U, the gap in r²SCAN+rVV10 of a compound with moments on an open d shell can be several times too narrow.", "r²SCAN+rVV10 can choose the wrong magnetic order, or give one to a crystal that really has none."], "caution": "Some of these results are doubtful; see the notes after them.", "values": {"electron_mass_mₑ": 28, "electron_masses_by_direction_mₑ": {"at 2° from [011]": 10, "at 11° from the normal to the bc plane": "over 50", "at 12° from [01−1]": "over 50"}, "electron_density_of_states_mass_mₑ": 8.4, "effective_density_of_conduction_states_at_300_K_per_cm3": 6.1e+20, "conduction_bottom_at": "zone-boundary point k = (0.5, 0.5, 0)", "distance_to_the_next_conduction_band_of_its_spin_eV": 0.71, "distance_to_the_conduction_bottom_of_the_other_spin_eV": 0.74, "hole_mass_mₑ": "over 50", "hole_masses_by_direction_mₑ": {"at 15° from b": "over 50", "at 18° from a": "over 50", "at 14° from [10−1]": "over 50"}, "hole_density_of_states_mass_mₑ": 17, "effective_density_of_valence_states_at_300_K_per_cm3": 1.8e+21, "valence_top_at": "zone-boundary point k = (0.5, 0, 0)", "distance_to_the_next_valence_band_of_its_spin_eV": 0.04, "distance_to_the_valence_top_of_the_other_spin_eV": 0.29}, "structure": {"cell": {"a": 8.416, "b": 8.574, "c": 9.541, "alpha": 83.43, "beta": 63.4, "gamma": 75.63}, "sites": [["N", "2i", 0.0075, 0.1475, 0.1587], ["H", "2i", -0.0009, 0.2205, 0.8105], ["H", "2i", 0.0502, 0.4628, 0.7719], ["H", "2i", 0.089, 0.6423, 0.9343], ["H", "2i", 0.1025, 0.9528, 0.2697], ["H", "2i", 0.1869, 0.5125, 0.3696], ["H", "2i", 0.1559, 0.1124, 0.4367], ["H", "2i", 0.1471, 0.3633, 0.5177], ["H", "2i", 0.1882, 0.0914, 0.7206], ["H", "2i", 0.2954, 0.3676, 0.8962], ["H", "2i", 0.3262, 0.8277, 0.3105], ["H", "2i", 0.3521, 0.3263, 0.6148], ["H", "2i", 0.3951, 0.8247, 0.7671], ["H", "2i", 0.4126, 0.3662, 0.0894], ["H", "2i", 0.4297, 0.1674, 0.0479], ["H", "2i", 0.469, 0.1049, 0.7681], ["H", "2i", 0.4431, 0.6113, 0.4578], ["H", "2i", 0.4935, 0.4455, 0.8099], ["Co", "1a", 0, 0, 0], ["C", "2i", 0.0151, 0.592, 0.7576], ["C", "2i", 0.0361, 0.6915, 0.8496], ["C", "2i", 0.0559, 0.3405, 0.3485], ["C", "2i", 0.0716, 0.083, 0.2629], ["C", "2i", 0.0878, 0.4422, 0.4469], ["C", "2i", 0.0982, 0.1733, 0.3584], ["C", "2i", 0.3168, 0.7626, 0.0412], ["C", "2i", 0.4205, 0.8267, 0.5544], ["C", "2i", 0.4433, 0.3354, 0.8563], ["C", "2i", 0.4727, 0.7886, 0.2745], ["C", "2i", 0.4972, 0.2826, 0.5842], ["C", "2i", 0.4826, 0.2752, 0.9965], ["O", "2i", 0.1135, 0.1572, 0.8156], ["O", "2i", 0.2102, 0.6948, 0.1549], ["O", "2i", 0.2657, 0.8653, 0.9521], ["O", "2i", 0.3171, 0.9581, 0.5645], ["O", "2i", 0.4687, 0.7629, 0.6661]], "relaxed_in": "r²SCAN+rVV10", "starting_structure": "a measured one from the Crystallography Open Database"}, "ground_state": {"method": "r²SCAN+rVV10", "program": "dft", "energy_above_hull_meV_per_atom": 116, "magnetic_order": "ferromagnetic", "kind_of_order_is_decided_in_this_method": false}, "notes_on_the_results": {"notes": ["Electrons, whose edge lies at the zone-boundary point k = (0.5, 0.5, 0): 10.3 mₑ at 2° from [011], 110 at 11° from the normal to the bc plane and 610 at 12° from [01−1], with a harmonic mean of 28.0. Their density-of-states mass, that of one band with both spins which would hold as many carriers as all their valleys do, is 8.42 mₑ. At the edge's own wavevector, the next band of its spin lies 1.02 eV higher. Among the states within 0.1 eV of the edge, that vertical distance falls to about 0.71 eV. The other spin's edge lies about 0.74 eV higher.", "The valence band comes within 0.02 eV of its top at the zone-boundary point k = (0.5, 0.5, 0) too.", "Holes, whose edge lies at the zone-boundary point k = (0.5, 0, 0): 620 mₑ at 15° from b, 1000 at 18° from a and 5000 at 14° from [10−1], with a harmonic mean of 1100. Their band comes within 0.02 eV of that edge at the zone-boundary point k = (0.5, 0.5, 0), where the gap counts as direct. Their density-of-states mass, that of one band with both spins which would hold as many carriers as all their valleys do, is 17.0 mₑ. At the edge's own wavevector, the next band of its spin lies 0.04 eV lower. Among the states within 0.1 eV of the edge, that vertical distance is no smaller. The other spin's edge lies about 0.29 eV lower.", "HSE06 puts a band edge in another valley, so the masses may differ from these.", "HSE06 puts the valence top in the other spin, so the holes' masses may differ from these.", "The gap of these bands, 1.76 eV, is well under HSE06's, 4.22, but HSE06 can overstate the gaps of such compounds, so either may be the nearer.", "The remaining notes are on the crystal's structure and ground state.", "Its volume ends 8% smaller than in the measured structure from which it began. The calculation leaves out thermal and zero-point expansion.", "The magnetic order is undecided, since the lowest states are too close to rank with confidence. The spins lie 8.4 Å or more apart and hardly couple, so they would be paramagnetic at all but the lowest temperatures."]}, "run_times": {"this_property": ["r²SCAN+rVV10 single point with band energies, 5 runs (71 atoms, 80 k-points, spin-polarised): from 71 s (bands at 1 k-point) to 3.4 min (bands at 320 k-points) on 16 vCPUs (AMD EPYC), summing to 11 min.", "BoltzTraP2, band interpolation and Boltzmann transport (71 atoms, 4 bands, 78 irreducible k-points): 2 s on 4 vCPUs (Intel Xeon).", "Together these used 2.9 vCPU-hours."]}}